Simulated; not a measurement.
{"series": "A free film of monoclinic (P2₁/c) Hf0.5Zr0.5O2 with (-101) faces, 8 layers of cations thick, at its crystal's own lattice, with n × (O replaced by 2 F) on each face of the cell", "what_changes": "the number n", "about": "These values are gathered from the members' own records, and the series may have further members that aren't given here. A pair of members is compared in the methods that have both. The methods disagree on it if two put it in opposite orders, each by more than any stated margin, and it's otherwise too close to tell if one is within that margin. Signs are counted likewise. A percentage is null where the mean size is within the margin. Agreement between methods doesn't show that they're right.", "quantities": [{"quantity": "the mean surface energy of its two faces, against free HF and H2O at 0 K, in J/m²", "methods_and_checks": ["Single points, in VASP unless another code is named, on r²SCAN+rVV10 structures that the learned potential PET-MAD searched, at 0 K with static nuclei. One-shot HSE06 is HSE06's energy and levels on r²SCAN+rVV10's orbitals, without self-consistency. It hasn't been checked against measurements. A search with twice the effort, from another seed, found a lower form, by over 0.02 J/m², in 3 of 34 films with an ending or moved ions that keep their phase. The largest gain was 0.09 J/m², or 8% of their mean surface energy. The records give the forms so found, but a film with no such start may have missed as much."], "members": [{"member": "n = 1", "note": "The bare film that its change counts from lies on another cut of the crystal, so that change includes rearranging the film from one cut to the other.", "r²SCAN+rVV10": 0.47, "r²SCAN": 0.241, "PBEsol": 0.251, "LDA": 0.4, "one-shot HSE06": 0.16}, {"member": "n = 2", "note": "The bare film that its change counts from lies on another cut of the crystal, so that change includes rearranging the film from one cut to the other.", "r²SCAN+rVV10": -0.384, "r²SCAN": -0.573, "PBEsol": -0.462, "LDA": -0.454, "one-shot HSE06": -0.552}, {"member": "n = 3", "note": "It lies on another cut of the crystal than the one that breaks the fewest bonds, on which it ended higher or left its phase. Its cut leaves part of a rumpled layer on each face, so each of its layers here joins parts of two. Like films may lie on either cut, and a difference between them can be mainly due to that. The bare film that its change counts from lies on another cut of the crystal, so that change includes rearranging the film from one cut to the other.", "r²SCAN+rVV10": -1.314, "r²SCAN": -1.443, "PBEsol": -1.227, "LDA": -1.394, "one-shot HSE06": -1.272}], "agreement": {"margin": 0.02, "all methods": {"on_each_member's_sign": {"agree": 3, "disagree": 0}, "on_each_pair's_order": {"agree": 3, "disagree": 0}}, "r²SCAN against r²SCAN+rVV10": {"on_each_member's_sign": {"agree": 3, "disagree": 0}, "on_each_pair's_order": {"agree": 3, "disagree": 0}, "mean_difference": -0.182, "mean_absolute_difference_as_percent_of_the_mean_size": 25.2, "mean_absolute_difference_in_changes_between_members_as_percent_of_their_mean_size": 5.6}, "PBEsol against r²SCAN+rVV10": {"on_each_member's_sign": {"agree": 3, "disagree": 0}, "on_each_pair's_order": {"agree": 3, "disagree": 0}, "mean_difference": -0.07, "mean_absolute_difference_as_percent_of_the_mean_size": 17.7, "mean_absolute_difference_in_changes_between_members_as_percent_of_their_mean_size": 17.2}, "LDA against r²SCAN+rVV10": {"on_each_member's_sign": {"agree": 3, "disagree": 0}, "on_each_pair's_order": {"agree": 3, "disagree": 0}, "mean_difference": -0.0733, "mean_absolute_difference_as_percent_of_the_mean_size": 10.1, "mean_absolute_difference_in_changes_between_members_as_percent_of_their_mean_size": 0.6}, "one-shot HSE06 against r²SCAN+rVV10": {"on_each_member's_sign": {"agree": 3, "disagree": 0}, "on_each_pair's_order": {"agree": 3, "disagree": 0}, "mean_difference": -0.145, "mean_absolute_difference_as_percent_of_the_mean_size": 24.0, "mean_absolute_difference_in_changes_between_members_as_percent_of_their_mean_size": 19.7}}}, {"quantity": "the film's energy over the compound's usual crystal, against free HF and H2O at 0 K, in meV per cation", "methods_and_checks": ["Single points, in VASP unless another code is named, on r²SCAN+rVV10 structures that the learned potential PET-MAD searched, at 0 K with static nuclei. One-shot HSE06 is HSE06's energy and levels on r²SCAN+rVV10's orbitals, without self-consistency. It hasn't been checked against measurements. A search with twice the effort, from another seed, found a lower form, by over 0.02 J/m², in 3 of 34 films with an ending or moved ions that keep their phase. The largest gain was 0.09 J/m², or 8% of their mean surface energy. The records give the forms so found, but a film with no such start may have missed as much."], "members": [{"member": "n = 1", "note": "The bare film that its change counts from lies on another cut of the crystal, so that change includes rearranging the film from one cut to the other.", "r²SCAN+rVV10": 128.6, "r²SCAN": 65.9, "PBEsol": 68.5, "LDA": 109.4, "one-shot HSE06": 43.8}, {"member": "n = 2", "note": "The bare film that its change counts from lies on another cut of the crystal, so that change includes rearranging the film from one cut to the other.", "r²SCAN+rVV10": -105.0, "r²SCAN": -156.7, "PBEsol": -126.2, "LDA": -124.1, "one-shot HSE06": -150.9}, {"member": "n = 3", "note": "It lies on another cut of the crystal than the one that breaks the fewest bonds, on which it ended higher or left its phase. Its cut leaves part of a rumpled layer on each face, so each of its layers here joins parts of two. Like films may lie on either cut, and a difference between them can be mainly due to that. The bare film that its change counts from lies on another cut of the crystal, so that change includes rearranging the film from one cut to the other.", "r²SCAN+rVV10": -359.2, "r²SCAN": -394.4, "PBEsol": -335.3, "LDA": -381.1, "one-shot HSE06": -347.8}], "agreement": {"margin": 3.0, "all methods": {"on_each_member's_sign": {"agree": 3, "disagree": 0}, "on_each_pair's_order": {"agree": 3, "disagree": 0}}, "r²SCAN against r²SCAN+rVV10": {"on_each_member's_sign": {"agree": 3, "disagree": 0}, "on_each_pair's_order": {"agree": 3, "disagree": 0}, "mean_difference": -49.9, "mean_absolute_difference_as_percent_of_the_mean_size": 25.2, "mean_absolute_difference_in_changes_between_members_as_percent_of_their_mean_size": 5.6}, "PBEsol against r²SCAN+rVV10": {"on_each_member's_sign": {"agree": 3, "disagree": 0}, "on_each_pair's_order": {"agree": 3, "disagree": 0}, "mean_difference": -19.1, "mean_absolute_difference_as_percent_of_the_mean_size": 17.7, "mean_absolute_difference_in_changes_between_members_as_percent_of_their_mean_size": 17.2}, "LDA against r²SCAN+rVV10": {"on_each_member's_sign": {"agree": 3, "disagree": 0}, "on_each_pair's_order": {"agree": 3, "disagree": 0}, "mean_difference": -20.1, "mean_absolute_difference_as_percent_of_the_mean_size": 10.2, "mean_absolute_difference_in_changes_between_members_as_percent_of_their_mean_size": 0.6}, "one-shot HSE06 against r²SCAN+rVV10": {"on_each_member's_sign": {"agree": 3, "disagree": 0}, "on_each_pair's_order": {"agree": 3, "disagree": 0}, "mean_difference": -39.8, "mean_absolute_difference_as_percent_of_the_mean_size": 24.0, "mean_absolute_difference_in_changes_between_members_as_percent_of_their_mean_size": 19.7}}}, {"quantity": "the film's gap, in eV", "methods_and_checks": ["Single points, in VASP unless another code is named, on r²SCAN+rVV10 structures that the learned potential PET-MAD searched, at 0 K with static nuclei. One-shot HSE06 is HSE06's energy and levels on r²SCAN+rVV10's orbitals, without self-consistency. The crystals' ionisation energies in HSE06, one-shot or self-consistent, against 9 from photoemission on oxides and GaN: 7% off on average (our mark is 10%), and 3 are too large in size; the changes between them are 71% off (mark 50%), and 24 of 27 go the right way. This missed our marks. A search with twice the effort, from another seed, found a lower form, by over 0.02 J/m², in 3 of 34 films with an ending or moved ions that keep their phase. The largest gain was 0.09 J/m², or 8% of their mean surface energy. The records give the forms so found, but a film with no such start may have missed as much. One-shot gaps are wider than self-consistent ones by 10% in TiO2, 32% in CeO2, and within 5% of them in our other compounds that had both."], "members": [{"member": "n = 1", "note": "The bare film that its change counts from lies on another cut of the crystal, so that change includes rearranging the film from one cut to the other.", "r²SCAN+rVV10": 4.38, "one-shot HSE06": 5.58}, {"member": "n = 2", "note": "The bare film that its change counts from lies on another cut of the crystal, so that change includes rearranging the film from one cut to the other.", "r²SCAN+rVV10": 4.39, "one-shot HSE06": 5.58}, {"member": "n = 3", "note": "It lies on another cut of the crystal than the one that breaks the fewest bonds, on which it ended higher or left its phase. Its cut leaves part of a rumpled layer on each face, so each of its layers here joins parts of two. Like films may lie on either cut, and a difference between them can be mainly due to that. The bare film that its change counts from lies on another cut of the crystal, so that change includes rearranging the film from one cut to the other.", "r²SCAN+rVV10": 4.4, "one-shot HSE06": 5.6}], "agreement": {"margin": 0.05, "one-shot HSE06 against r²SCAN+rVV10": {"on_each_member's_sign": {"agree": 3, "disagree": 0}, "on_each_pair's_order": {"agree": 0, "disagree": 0, "too_close_to_tell": 3}, "mean_difference": 1.2, "mean_absolute_difference_as_percent_of_the_mean_size": 27.3, "mean_absolute_difference_in_changes_between_members_as_percent_of_their_mean_size": null}}}, {"quantity": "the crystal's ionisation energy through the film's faces, as their mean, in eV", "methods_and_checks": ["Single points, in VASP unless another code is named, on r²SCAN+rVV10 structures that the learned potential PET-MAD searched, at 0 K with static nuclei. One-shot HSE06 is HSE06's energy and levels on r²SCAN+rVV10's orbitals, without self-consistency. The crystals' ionisation energies in HSE06, one-shot or self-consistent, against 9 from photoemission on oxides and GaN: 7% off on average (our mark is 10%), and 3 are too large in size; the changes between them are 71% off (mark 50%), and 24 of 27 go the right way. This missed our marks. A search with twice the effort, from another seed, found a lower form, by over 0.02 J/m², in 3 of 34 films with an ending or moved ions that keep their phase. The largest gain was 0.09 J/m², or 8% of their mean surface energy. The records give the forms so found, but a film with no such start may have missed as much. One-shot gaps are wider than self-consistent ones by 10% in TiO2, 32% in CeO2, and within 5% of them in our other compounds that had both."], "members": [{"member": "n = 1", "note": "The bare film that its change counts from lies on another cut of the crystal, so that change includes rearranging the film from one cut to the other.", "r²SCAN+rVV10": 8.65, "one-shot HSE06": 9.39}, {"member": "n = 2", "note": "The bare film that its change counts from lies on another cut of the crystal, so that change includes rearranging the film from one cut to the other.", "r²SCAN+rVV10": 9.18, "one-shot HSE06": 9.92}, {"member": "n = 3", "note": "It lies on another cut of the crystal than the one that breaks the fewest bonds, on which it ended higher or left its phase. Its cut leaves part of a rumpled layer on each face, so each of its layers here joins parts of two. Like films may lie on either cut, and a difference between them can be mainly due to that. The bare film that its change counts from lies on another cut of the crystal, so that change includes rearranging the film from one cut to the other.", "r²SCAN+rVV10": 8.88, "one-shot HSE06": 9.61}], "agreement": {"margin": 0.05, "one-shot HSE06 against r²SCAN+rVV10": {"on_each_member's_sign": {"agree": 3, "disagree": 0}, "on_each_pair's_order": {"agree": 3, "disagree": 0}, "mean_difference": 0.737, "mean_absolute_difference_as_percent_of_the_mean_size": 8.3, "mean_absolute_difference_in_changes_between_members_as_percent_of_their_mean_size": 1.9}}}, {"quantity": "the energy of the change from the bare film, against free HF and H2O at 0 K, in eV for each (O replaced by 2 F)", "methods_and_checks": ["Single points, in VASP unless another code is named, on r²SCAN+rVV10 structures that the learned potential PET-MAD searched, at 0 K with static nuclei. One-shot HSE06 is HSE06's energy and levels on r²SCAN+rVV10's orbitals, without self-consistency. It hasn't been checked against measurements. A search with twice the effort, from another seed, found a lower form, by over 0.02 J/m², in 3 of 34 films with an ending or moved ions that keep their phase. The largest gain was 0.09 J/m², or 8% of their mean surface energy. The records give the forms so found, but a film with no such start may have missed as much."], "members": [{"member": "n = 1", "note": "The bare film that its change counts from lies on another cut of the crystal, so that change includes rearranging the film from one cut to the other.", "r²SCAN+rVV10": -2.746, "r²SCAN": -2.814, "PBEsol": -2.519, "LDA": -2.575, "one-shot HSE06": -2.742}, {"member": "n = 2", "note": "The bare film that its change counts from lies on another cut of the crystal, so that change includes rearranging the film from one cut to the other.", "r²SCAN+rVV10": -2.307, "r²SCAN": -2.297, "PBEsol": -2.039, "LDA": -2.222, "one-shot HSE06": -2.15}, {"member": "n = 3", "note": "It lies on another cut of the crystal than the one that breaks the fewest bonds, on which it ended higher or left its phase. Its cut leaves part of a rumpled layer on each face, so each of its layers here joins parts of two. Like films may lie on either cut, and a difference between them can be mainly due to that. The bare film that its change counts from lies on another cut of the crystal, so that change includes rearranging the film from one cut to the other.", "r²SCAN+rVV10": -2.216, "r²SCAN": -2.165, "PBEsol": -1.917, "LDA": -2.166, "one-shot HSE06": -1.958}], "agreement": {"margin": 0.03, "all methods": {"on_each_member's_sign": {"agree": 3, "disagree": 0}, "on_each_pair's_order": {"agree": 3, "disagree": 0}}, "r²SCAN against r²SCAN+rVV10": {"on_each_member's_sign": {"agree": 3, "disagree": 0}, "on_each_pair's_order": {"agree": 3, "disagree": 0}, "mean_difference": -0.00233, "mean_absolute_difference_as_percent_of_the_mean_size": 1.8, "mean_absolute_difference_in_changes_between_members_as_percent_of_their_mean_size": 22.5}, "PBEsol against r²SCAN+rVV10": {"on_each_member's_sign": {"agree": 3, "disagree": 0}, "on_each_pair's_order": {"agree": 3, "disagree": 0}, "mean_difference": 0.265, "mean_absolute_difference_as_percent_of_the_mean_size": 10.9, "mean_absolute_difference_in_changes_between_members_as_percent_of_their_mean_size": 13.6}, "LDA against r²SCAN+rVV10": {"on_each_member's_sign": {"agree": 3, "disagree": 0}, "on_each_pair's_order": {"agree": 3, "disagree": 0}, "mean_difference": 0.102, "mean_absolute_difference_as_percent_of_the_mean_size": 4.2, "mean_absolute_difference_in_changes_between_members_as_percent_of_their_mean_size": 22.8}, "one-shot HSE06 against r²SCAN+rVV10": {"on_each_member's_sign": {"agree": 3, "disagree": 0}, "on_each_pair's_order": {"agree": 3, "disagree": 0}, "mean_difference": 0.14, "mean_absolute_difference_as_percent_of_the_mean_size": 5.8, "mean_absolute_difference_in_changes_between_members_as_percent_of_their_mean_size": 47.9}}}, {"quantity": "the mean surface stress, in N/m", "methods_and_checks": ["Single points, in VASP unless another code is named, on r²SCAN+rVV10 structures that the learned potential PET-MAD searched, at 0 K with static nuclei. One-shot HSE06 is HSE06's energy and levels on r²SCAN+rVV10's orbitals, without self-consistency. It hasn't been checked against measurements. A search with twice the effort, from another seed, found a lower form, by over 0.02 J/m², in 3 of 34 films with an ending or moved ions that keep their phase. The largest gain was 0.09 J/m², or 8% of their mean surface energy. The records give the forms so found, but a film with no such start may have missed as much."], "members": [{"member": "n = 1", "note": "The bare film that its change counts from lies on another cut of the crystal, so that change includes rearranging the film from one cut to the other.", "r²SCAN+rVV10": 1.5}, {"member": "n = 2", "note": "The bare film that its change counts from lies on another cut of the crystal, so that change includes rearranging the film from one cut to the other.", "r²SCAN+rVV10": -0.88}, {"member": "n = 3", "note": "It lies on another cut of the crystal than the one that breaks the fewest bonds, on which it ended higher or left its phase. Its cut leaves part of a rumpled layer on each face, so each of its layers here joins parts of two. Like films may lie on either cut, and a difference between them can be mainly due to that. The bare film that its change counts from lies on another cut of the crystal, so that change includes rearranging the film from one cut to the other.", "r²SCAN+rVV10": -0.11}]}]}